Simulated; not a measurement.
{"formula": "V2Mn2Ga", "space_group": "I4mm", "property": "optical response and colour of a metal", "method": {"name": "r²SCAN", "program": "dft", "known_error": "In our tests on 21 metals, its reflectance near 633 nm missed the measured one by 4 percentage points in the median, but by 19 to 28 in copper, TiN and AuAl₂, and in an earlier test by 38 in VN."}, "notes": ["The spectrum is that of independent particles, without local fields or spin–orbit coupling. The free electrons' damping isn't calculated, but taken as 0.1 eV. The transitions between bands are smeared by 0.1 eV, and their lifetimes, which would smooth peaks and dips, are left out.", "A reflectance is a flat surface's at normal incidence, and the colour is that of its mirror reflection in daylight. They and ε are means over polarisations. The film is free-standing and has that mean ε, and the sunlight is AM1.5G. The sphere is far smaller than the wavelength, and a value for a range is a mean over photon energy.", "These are the figures of the magnetic order that is given, and can change much with that order. The plasma energy and colour can be far off if the moments are false.", "The lowest plasmon is taken as the first energy at which ε₁ rises through zero with an ε₂ under 2, or under 5 if that zero is sharp. The strongest peak of energy loss can lie far higher. Over 8 eV ε₁ often grazes zero, so the plasmon can be many eV wide, and another zero could have counted. Its energy hasn't been tested against measurement.", "The remaining notes are on the crystal's structure and ground state.", "r²SCAN can give a metal moments that are too large, or that the real one lacks, and can choose the wrong order.", "r²SCAN's large moments on V or Mn made several metals' volumes over 5% too large in our tests."], "structure": {"cell": {"a": 3.129, "c": 14.352}, "sites": [["V", "2a", 0, 0, 0], ["V", "2a", 0, 0, 0.2036], ["Mn", "2a", 0, 0, 0.408], ["Mn", "2a", 0, 0, 0.608], ["Ga", "2a", 0, 0, 0.8064]], "relaxed_in": "r²SCAN", "starting_structure": "a calculated one from the Alexandria database"}, "values": {"unscreened_plasma_energy_of_free_electrons_eV": 3.13, "least_unscreened_plasma_energy_over_polarisations_eV": 0.77, "polarisation_of_plasmon_and_onset": "across c", "lowest_plasmon_eV": 15.72, "interband_onset_eV": null, "reflectance_percent": {"450 nm": 51, "550 nm": 52, "633 nm": 52, "650 nm": 52}, "permittivity_at_633_nm": {"ε1": 12, "ε2": 24}, "interband_ε2": {"0.5 eV": 9.6, "0.75 eV": 15, "1 eV": 25, "1.25 eV": 24, "1.5 eV": 20, "2 eV": 24, "3 eV": 19, "5 eV": 9.2}, "colour_CIELAB": {"L*": 77, "a*": -1, "b*": 1, "C*": 1}, "sunlight_absorbed_by_an_opaque_piece_percent": 48, "daylight_through_a_10_nm_film_percent": 18, "width_of_hyperbolic_range_eV": 0.23, "absorption_of_a_small_sphere_in_water_um2_per_um3": {"400 to 700 nm": 9.9, "700 to 1350 nm": 3.7}, "mean_interband_ε2_from_800_to_2500_nm": 20}, "ground_state": {"method": "r²SCAN", "program": "dft", "energy_above_hull_meV_per_atom": 30, "magnetic_order": "ferrimagnetic"}, "notes_on_the_results": {"notes": ["The free electrons' plasma energy is 3.13 eV (3.8 across c and 0.8 along c). The plasmon is given for light polarised across c, where the crystal conducts best. That polarisation's ε₁ first rises through zero at 0.69 eV, but with an ε₂ of 14 that is too damped to count as a plasmon. The lowest zero that is sharp, or has little loss, is the plasmon at 15.72 eV.", "Up to 8 eV, the mean ε₂ of the transitions between bands has local peaks of 28 at 1.1 eV and 24 at 1.9 eV. For light polarised across c, the ε₂ of the transitions between bands is already over 1 at 0.3 eV, the lowest energy that is looked at, so no onset is given. A clear window, in which it stays under 1 just above the plasmon, is looked for only where the plasmon lies under 5 eV.", "At 633 nm, depending on the polarisation, it reflects 50% across c and 54% along c, a contrast of 4 points.", "The absorption of a small sphere of it in water has no strong, clear peak between 0.5 and 5 eV, but rises to 56 μm² per μm³ by 5 eV. The sphere's plasmon needs ε₁ near −3.5 and a small ε₂.", "From 0.3 eV, the lowest energy that is looked at, to 0.53 eV the crystal is hyperbolic: ε₁ is negative for one polarisation and positive for another, and in both larger in size than ε₂. The loss matters least at 0.32 eV, where ε is −99 + 49i across c and 41 + 3.6i along c. Its upper end is set by the negative ε₁, and just beyond it ε is −18 + 18i across c."]}, "run_times": {"this_property": ["r²SCAN single point with independent-particle optics (5 atoms, 1,600 k-points, 80 bands, k·p interpolation between the k-points, spin-polarised): 2.4 min on 4 vCPUs (AMD EPYC)."]}}